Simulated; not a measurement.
{"formula": "Mg2Au5Ge", "space_group": "Cmmm", "property": "electric field gradients and quadrupole couplings", "method": {"name": "r²SCAN", "program": "dft", "known_error": "These runs use's own PAW data, which differ from the ground state's."}, "notes": ["The gradients are for atoms at rest. Vzz is the tensor's principal value of largest size. A coupling is the size of eQVzz/h, for the isotope's tabulated quadrupole moment Q (Stone, IAEA, INDC(NDS)-0833, 2021). A site's number counts its element's sites in the structure's order.", "Spin–orbit coupling is left out, which can move the gradients at and beside Au. In our tests it moved some heavy elements' by next to nothing, and Bi's in Bi₂Se₃ by over half."], "caution": "Some of these results are doubtful; see the notes after them.", "structure": {"cell": {"a": 7.904, "b": 8.402, "c": 4.203}, "sites": [["Mg", "4i", 0, 0.2646, 0], ["Au", "2c", 0.5, 0, 0.5], ["Au", "4f", 0.25, 0.25, 0.5], ["Au", "4g", 0.2374, 0, 0], ["Ge", "2d", 0, 0, 0.5]], "relaxed_in": "r²SCAN", "starting_structure": "a calculated one from the Alexandria database"}, "values": {"sites": {"Mg": {"Vzz_1e21_V_per_m2": -0.3, "asymmetry": 0.7, "isotope": "25Mg", "quadrupole_coupling_size_MHz": 1.42, "highest_NQR_line_MHz": 0.395}, "Au1": {"Vzz_1e21_V_per_m2": 6.36, "asymmetry": 0.52, "Vzz_axis": "along c", "isotope": "197Au", "quadrupole_coupling_size_MHz": 84.2, "highest_NQR_line_MHz": 44.0}, "Au2": {"Vzz_1e21_V_per_m2": -9.8, "asymmetry": 0.91, "Vzz_axis": "at 17° to its shortest bond (to Au)", "isotope": "197Au", "quadrupole_coupling_size_MHz": 130, "highest_NQR_line_MHz": 73.2}, "Au3": {"Vzz_1e21_V_per_m2": 6.37, "asymmetry": 0.97, "isotope": "197Au", "quadrupole_coupling_size_MHz": 84.2, "highest_NQR_line_MHz": 48.3}, "Ge": {"Vzz_1e21_V_per_m2": 4.83, "asymmetry": 0.67, "isotope": "73Ge", "quadrupole_coupling_size_MHz": 22.9, "highest_NQR_line_MHz": 3.68}}}, "ground_state": {"method": "r²SCAN", "program": "dft", "energy_above_hull_meV_per_atom": 93, "magnetic_order": "none"}, "notes_on_the_results": {"notes": ["By Löwdin's projections in the DFT code, Au1's d orbitals hold 9.78 electrons, and dxy + dx²−y² − (dxz + dyz)/2 − dz² is −0.02, with z along the axis of Vzz; Au2's d orbitals hold 9.75 electrons, and dxy + dx²−y² − (dxz + dyz)/2 − dz² is −0.01, with z along the axis of Vzz; Au3's d orbitals hold 9.75 electrons, and dxy + dx²−y² − (dxz + dyz)/2 − dz² is 0.00, with z along the axis of Vzz. These counts move charge from anions to cations, so they compare only between sites with like neighbours, and to about 0.03 electron. A positive imbalance makes Vzz more positive, but uneven p orbitals, which aren't counted, often outweigh it.", "The gradient at Au1, Au2 and Au3 is less sure than the known error says. Those of linear gold(I) were 11 to 38% too small, and those of square-planar gold(III) up to 1.9 mm/s off, most of all where the measured one is near zero.", "At Mg and Ge, a coarser mesh of k-points may change the gradient by up to a quarter, or by 0.04 × 10²¹ V/m² where it is small.", "Where the asymmetry is near 1, Vzz's sign and axis say little."]}, "run_times": {"this_property": ["r²SCAN single point with electric field gradients (8 atoms, 2,744 k-points): 2.4 min on 4 vCPUs (Intel Xeon).", "r²SCAN single point with electric field gradients on a coarser k-mesh as a check (8 atoms, 1,280 k-points): 80 s on 4 vCPUs (Intel Xeon).", "r²SCAN single point (8 atoms, 700 k-points): 27 s on 4 vCPUs (AMD EPYC).", "Together these used 17 vCPU-minutes."]}}